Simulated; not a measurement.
{"formula": "C8H18S2Te", "space_group": "C2/c", "property": "relaxed structure and formation energy", "method": {"name": "r²SCAN+rVV10", "program": "dft", "known_error": "On molecular and organic crystals with hydrogen in our tests, none with a Hubbard U, it put 14 formation energies 0.1 eV per atom below their measured enthalpies, and made volumes 5% too small, on average. Its competing phases and elements may have used any of our builds. Put on one zero, their energies agreed within 0.13 meV per atom in nine of ten, but about one magnetic run in fifty ended in another state."}, "notes": ["The values with spin–orbit coupling rest on a further run, with no atom moved. All the others leave it out.", "The hull is built from a list of measured and predicted phases of these elements, in the same method. Most of those were relaxed by a learned potential and then loosely by DFT, which in a few left the potential's cell as it was.", "The formation energy leaves out zero-point energy, which matters with so much hydrogen.", "The cohesive energy is relative to free atoms, and not to free molecules.", "The groups are judged by their atoms' distances, and leave out bonds to metals.", "A label such as C1 counts that element's sites, in the structure's order.", "Our list of phases has no other structure of this formula, so none was compared.", "In a crystal of molecules, the gap in r²SCAN+rVV10 was typically 35 to 45% narrower than by G₀W₀ in our tests."], "values": {"formation_energy_eV_per_atom": -0.165, "energy_above_hull_meV_per_atom": 34, "cohesive_energy_eV_per_atom": 4.04, "band_gap_eV": 2.91, "gap_is_direct": false, "least_direct_gap_eV": 2.95, "density_g_per_cm3": 1.75, "volume_Å3_per_atom": 9.99, "magnetic_order": "none", "formation_energy_with_spin_orbit_eV_per_atom": -0.165, "band_gap_with_spin_orbit_eV": 2.89, "least_direct_gap_with_spin_orbit_eV": 2.94, "covalent_groups_of_non_metals_per_formula_unit": {"C8H18S2Te": 1}, "dimensions_of_bonding": 0, "is_polar": false, "nearest_neighbours_Å": {"C–H": 1.09, "C–C": 1.52, "C–S": 1.87, "Te–S": 2.41}, "neighbours": {"C1, C3 and C4": "3 H at 1.09 Å and 1 C at 1.52 to 1.53 Å", "C2": "3 C (2 at 1.52 and 1 at 1.53 Å) and 1 S at 1.87 Å", "H1, H2, H3, H4, H5, H6, H7, H8 and H9": "1 C at 1.09 Å", "Te": "2 S at 2.41 Å (103° apart)", "S": "1 C at 1.87 Å and 1 Te at 2.41 Å (C–S–Te 107°)"}, "lowest_mixture_of_other_formulas": [{"formula": "CH4", "space_group": "I-43m", "share_of_atoms": 0.776, "formation_energy_eV_per_atom": -0.258, "structure_is_from": "the Materials Project"}, {"formula": "C", "share_of_atoms": 0.121}, {"formula": "S", "share_of_atoms": 0.069}, {"formula": "Te", "share_of_atoms": 0.035}], "energy_above_that_mixture_meV_per_atom": 34}, "structure": {"cell": {"a": 15.716, "b": 9.98, "c": 8.883, "beta": 123.76}, "sites": [["C", "8f", 0.1247, 0.1559, 0.4872], ["C", "8f", 0.1312, 0.2368, 0.6391], ["C", "8f", 0.1599, 0.1467, 0.7987], ["C", "8f", 0.2063, 0.3518, 0.6961], ["H", "8f", 0.0705, 0.073, 0.4444], ["H", "8f", 0.1023, 0.2184, 0.3696], ["H", "8f", 0.1092, 0.06, 0.7552], ["H", "8f", 0.1559, 0.2002, 0.9015], ["H", "8f", 0.2001, 0.1135, 0.5372], ["H", "8f", 0.1871, 0.4132, 0.5798], ["H", "8f", 0.2066, 0.4155, 0.7963], ["H", "8f", 0.2385, 0.1112, 0.8606], ["H", "8f", 0.2163, 0.1879, 0.2427], ["Te", "4e", 0, 0.55, 0.25], ["S", "8f", 0.0024, 0.2999, 0.9644]], "relaxed_in": "r²SCAN+rVV10", "before_relaxation": {"source": "a measured one from the Crystallography Open Database", "space_group": "C2/c", "cell": {"a": 16.013, "b": 10.135, "c": 9.037, "beta": 122.61}, "sites": [["C", "8f", 0.122, 0.1601, 0.4876], ["C", "8f", 0.1276, 0.2375, 0.6379], ["C", "8f", 0.1542, 0.1471, 0.7913], ["C", "8f", 0.2011, 0.3503, 0.6944], ["H", "8f", 0.0804, 0.0989, 0.4589], ["H", "8f", 0.1004, 0.2168, 0.3792], ["H", "8f", 0.1096, 0.0892, 0.7434], ["H", "8f", 0.1496, 0.1939, 0.8802], ["H", "8f", 0.1904, 0.1252, 0.5327], ["H", "8f", 0.1896, 0.4052, 0.6007], ["H", "8f", 0.1996, 0.3986, 0.7801], ["H", "8f", 0.2096, 0.1138, 0.8387], ["H", "8f", 0.2404, 0.1811, 0.2585], ["Te", "4e", 0, 0.554, 0.25], ["S", "8f", 0.0012, 0.3006, 0.9595]]}}, "measured": ["Measured at 195 K: a = 16.013 Å, b = 10.135 Å, c = 9.037 Å and β = 122.61° (Inorganic Chemistry, 1999; COD 4322181). The relaxed volume is 6.2% smaller. In the measured cell, the relaxed fractional coordinates put every atom but H within 0.08 Å of its measured place, and every H within 0.40 Å. A measured place of H is often rough, above all where it was found with X-rays, which hardly see H and put it too near the atom that it is bonded to."], "notes_on_the_results": {"notes": ["DFT reaches this structure both by itself and after a learned potential has taken the relaxation's first steps. No distortion of lower symmetry was looked for, except any that an order of spins or orbitals brings, so the crystal may be unstable against one.", "Its volume ends 6% smaller than in the measured structure from which it began. The calculation leaves out thermal and zero-point expansion.", "The strongest bonds, judged by their lengths, form separate C₈H₁₈TeS₂ groups, and the shortest contact between those is H–H at 2.21 Å. Between atoms other than H it is Te–S at 3.57 Å.", "The formation energy is relative to graphite, H₂ molecules, trigonal Te and orthorhombic S₈.", "No moments survive from a start with parallel spins.", "The band gap is indirect, from Γ to the zone-boundary point k = (1, 0, 0). The least direct gap lies at the zone-boundary point k = (1, 0, 0). Here k is in the reciprocal axes of the conventional cell."]}, "run_times": {"relaxation_and_ground_state": ["The learned potential PET-MAD, first guess at the structure, which DFT may not use (58 atoms): 26 s on 4 vCPUs (AMD EPYC).", "r²SCAN+rVV10 single point, 3 runs (58 atoms, 16 k-points): from 7 s to 13 s (spin-polarised) on 16 vCPUs (AMD EPYC), summing to 31 s.", "r²SCAN+rVV10 relaxation, 3 runs (58 atoms): from 13 s (72 k-points, 2 steps) to 30 s (12 k-points, 10 steps) on 16 vCPUs (AMD EPYC), summing to 58 s.", "r²SCAN+rVV10 single point with band energies, 3 runs (58 atoms, 24 k-points): from 7 s (bands at 10 k-points) to 18 s (bands at 68 k-points) on 16 vCPUs (AMD EPYC), summing to 33 s.", "r²SCAN+rVV10+SOC single point with band energies (58 atoms, 16 k-points, bands at 12 k-points): 18 s on 16 vCPUs (Intel Xeon).", "Together these used 39 vCPU-minutes."]}}